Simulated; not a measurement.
{"material": "amorphous Hf₅₄Al₄₆ oxide", "nominal_atomic_percent": {"Al": 16.61, "Hf": 19.49, "O": 63.9}, "how_its_cells_were_made": "The learned potential PET-MAD-S 1.6 cooled 6 melts of about 97 atoms (starting temperature 4100 to 4400 K) at 90 to 98 K/ps, with its pressure corrected to DFT's, to 45% of their starting temperature, and then to 300 K in a few ps. VASP, in r²SCAN+rVV10 without spin, then relaxed each glass's atoms and volume at 0 K. Springs kept the hot anions from pairing. So fast a quench leaves more disorder than a real glass has, and the composition may really crystallise or unmix.", "cell": "Number 1 of 6. One cell's values scatter about the glass's.", "atoms_in_the_cell": {"Al": 16, "Hf": 19, "O": 62}, "structure": {"method": "A learned potential's quench, last relaxed in r²SCAN+rVV10 by our DFT code.", "cubic_cell_side_angstrom": 10.447, "positions_angstrom": {"Al": [[3.72, 2.64, 0.08], [5.76, 8.28, 4.59], [8.14, 1.12, 8.93], [5.03, 0.4, 1.89], [3.49, 7.93, 3.33], [0.75, 8.33, 3.24], [3.26, 3.04, 2.7], [7.93, 5.53, 1.76], [9.15, 4.15, 9.7], [8.35, 6.22, 7.89], [7.41, 3.75, 7.02], [2.51, 8.11, 7.55], [5.07, 5.83, 6.37], [0.37, 0.51, 4.94], [8.49, 9.38, 3.38], [1.89, 2.69, 5.36]], "Hf": [[8.46, 6.81, 4.93], [4.08, 0.38, 5.68], [5.56, 5.33, 9.4], [4.84, 5.5, 2.18], [7.54, 0.65, 5.97], [7.16, 8.88, 0.35], [1.89, 5.66, 5.02], [5.98, 8.45, 7.67], [3.69, 10.3, 9.16], [1.4, 5.09, 8.28], [9.95, 6.97, 0.19], [4.13, 2.96, 7.71], [0.69, 1.7, 9.91], [9.33, 3.8, 4.35], [2.7, 7.36, 0.58], [9.74, 9.28, 7.76], [8.42, 1.3, 1.49], [1.95, 0.38, 1.81], [6.49, 2.68, 3.7]], "O": [[6.35, 1.56, 2.1], [5.68, 4.28, 6.99], [2.01, 0.81, 5.53], [4.94, 3.84, 3.45], [1.79, 6.61, 6.94], [0.72, 7.81, 1.56], [4.3, 0.9, 0.36], [3.67, 1.22, 2.92], [7.56, 2.07, 7.56], [7.07, 7.07, 8.88], [9.3, 8.51, 9.61], [3.87, 3.93, 1.28], [7.35, 8.25, 3.96], [1.43, 6.2, 10.06], [9.68, 8.2, 4.02], [3.3, 4.66, 8.52], [2.99, 6.35, 2.36], [0.34, 3.56, 9.13], [7.42, 0.4, 10.34], [10.26, 5.6, 4.49], [1.97, 7.63, 4.27], [4.61, 0.95, 7.64], [9.32, 5.02, 0.8], [0.13, 2.28, 4.77], [5.11, 7.12, 3.36], [8.44, 3.02, 2.74], [3.92, 9.1, 7.08], [1.39, 4.08, 6.42], [2.18, 2.32, 1.17], [2.15, 3.75, 3.89], [9.8, 5.85, 8.8], [8.58, 9.72, 1.7], [6.29, 7.0, 5.84], [9.89, 0.7, 8.69], [4.23, 9.23, 4.36], [0.01, 1.16, 1.3], [3.61, 2.55, 5.85], [9.53, 10.41, 6.0], [0.8, 10.12, 3.41], [2.73, 2.04, 9.04], [7.65, 4.56, 8.7], [4.5, 6.44, 0.26], [8.14, 7.21, 1.23], [8.18, 0.57, 3.94], [8.84, 7.62, 6.82], [8.36, 5.15, 6.36], [7.78, 2.96, 5.34], [8.75, 2.46, 10.18], [5.15, 3.28, 9.52], [6.17, 9.56, 5.9], [1.18, 9.2, 7.43], [2.92, 8.36, 9.28], [6.46, 5.07, 0.96], [7.81, 5.36, 3.54], [5.84, 9.33, 1.71], [4.8, 6.67, 7.9], [3.02, 9.01, 1.93], [3.79, 5.69, 5.27], [5.47, 9.24, 9.41], [1.83, 10.44, 10.28], [5.77, 1.38, 5.01], [7.67, 10.02, 7.83]]}}, "density": {"method": "The volume that VASP's r²SCAN+rVV10 gave after the learned potential's quench.", "known_error": "It was 4% from the measured density (root mean square) in 45 oxide glasses and dense films.", "g_per_cm3": 7.01}, "thermal_conductivity": {"method": "Calculated by the harmonic theory of Allen and Feldman, in r²SCAN+rVV10 without spin, by our plane-wave PAW DFT code. That relaxed the cell's atoms again at its volume, to 0.003 eV/Å, and found its force constants by perturbation theory, at 500 eV and Γ. They were interpolated to 4×4×4 wavevectors, with the long-ranged forces of the Born charges. A mode's diffusivity sums its couplings to the others by the heat flux, and we gave that sum's delta function a Gaussian's standard deviation of 1.4 meV, which is four spacings of the lower half of the modes. The modes have Bose–Einstein statistics, and the structure is frozen at every temperature. Anharmonicity, the long free paths of sound waves, any electrons' heat and a film's interfaces are left out.", "known_error": "It usually reads low, and it failed its check on films. For about 55 bulk oxide glasses at room temperature, it gave a median 0.8 of the measured value, and 0.65 to 1.1 for eight in ten. About a quarter of those were measured as diffusivities, which we multiplied by our own heat capacities. For 19 oxide and nitride films the median was 0.8 too, but that range was 0.5 to 1.6, and it predicted the changes between one laboratory's films no better than assuming none. In–Zn and In–Ga–Zn oxides read 0.45 to 0.75, and no oxide of Hf or Zr could be checked. Other temperatures are nearly unchecked, and the cold values can be much lower still, as Si₃N₄'s was at 100 K.", "at_300_k_w_per_m_k": 0.818, "along_x_y_and_z_at_300_k_w_per_m_k": [0.848, 0.856, 0.75], "by_temperature_w_per_m_k": {"100 K": 0.359, "150 K": 0.519, "200 K": 0.647, "250 K": 0.745, "300 K": 0.818, "400 K": 0.912, "500 K": 0.967, "600 K": 1.0}}, "dielectric_response": {"method": "Perturbation theory in r²SCAN+rVV10 by our DFT code, on a shifted 2×2×2 mesh, with the ions' part from the harmonic modes at Γ. One soft mode can dominate that part in a cell.", "known_error": "These weren't themselves checked against measurements. In 356 oxide cells both constants were a median 2% above those of a method in VASP, whose static constant erred by about 25% against measured oxides. That one was 1.6 to 1.8 times too high for five of nine films with much La or Zr, and only 0.4 to 0.6 of the four highest measured constants, those of Nb₂O₅, SrTa₂O₆, LaLuO₃ and a bismuth borate.", "electronic_dielectric_constant": 3.69, "static_dielectric_constant": 15.4, "mean_born_charges_e": {"Al": 2.92, "Hf": 4.76, "O": -2.21}}, "run_times": ["r²SCAN+rVV10 relaxation, perturbation theory with a field and Allen–Feldman sums in our DFT code (97 atoms): 568 s on 16 vCPUs (AMD EPYC)."]}